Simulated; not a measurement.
{"formula": "RbCuHgCl4", "space_group": "P2_1/m", "property": "relaxed structure and formation energy", "method": {"name": "r²SCAN+rVV10", "program": "dft"}, "notes": ["A learned potential took the relaxation's first steps, and DFT finished it. No distortion of lower symmetry was looked for, except any that an order of spins or orbitals brings, so the crystal may be unstable against one.", "The values with spin–orbit coupling rest on a further run, with no atom moved. All the others leave it out.", "The hull is built from a list of measured and predicted phases of these elements, in the same method. Most of those were relaxed by a learned potential and then loosely by DFT, which in a few left the potential's cell as it was.", "In our tests the cohesive energies of 22 transition metals missed by 0.4 eV per atom on average, and a compound carries its elements' errors in proportion.", "A label such as Cl1 counts that element's sites, in the structure's order.", "The formation energy is relative to bcc Rb, fcc Cu, solid Hg and Cl₂ molecules.", "Our list of phases has no other structure of this formula, so none was compared.", "r²SCAN binds monovalent Cu in halides too weakly against divalent Cu and the metal, by 0.3 to 0.5 eV for each Cu atom in our tests against measurement. So it makes the real CuCl, CuBr and CuI unstable, and halides with less Cu too stable.", "r²SCAN+rVV10 puts Cu's and Ag's filled d levels too high, so such a compound's gap is typically 1 to 2 eV too narrow, and can close."], "structure": {"cell": {"a": 5.704, "b": 7.273, "c": 8.833, "beta": 106.15}, "sites": [["Rb", "2e", 0.2257, 0.25, 0.4209], ["Cu", "2e", 0.2009, 0.25, 0.8081], ["Hg", "2e", 0.6515, 0.25, 0.9395], ["Cl", "2e", 0.0919, 0.25, 0.0468], ["Cl", "2e", 0.8075, 0.25, 0.6386], ["Cl", "4f", 0.3462, 0.5274, 0.7695]], "relaxed_in": "r²SCAN+rVV10", "before_relaxation": {"source": "a calculated one from the Alexandria database", "space_group": "P2_1/m", "cell": {"a": 5.853, "b": 7.614, "c": 9.309, "beta": 107.82}, "sites": [["Rb", "2e", 0.2153, 0.25, 0.4045], ["Cu", "2e", 0.2043, 0.25, 0.7961], ["Hg", "2e", 0.6574, 0.25, 0.9091], ["Cl", "2e", 0.0881, 0.25, 0.0326], ["Cl", "2e", 0.8014, 0.25, 0.6336], ["Cl", "4f", 0.3313, 0.5234, 0.7733]]}}, "values": {"formation_energy_eV_per_atom": -1.208, "energy_above_hull_meV_per_atom": 40, "cohesive_energy_eV_per_atom": 2.77, "band_gap_eV": 1.29, "gap_is_direct": false, "least_direct_gap_eV": 1.3, "density_g_per_cm3": 4.64, "volume_Å3_per_atom": 25.14, "magnetic_order": "none", "formation_energy_with_spin_orbit_eV_per_atom": -1.204, "band_gap_with_spin_orbit_eV": 1.27, "least_direct_gap_with_spin_orbit_eV": 1.28, "dimensions_of_bonding": 3, "is_polar": false, "nearest_neighbours_Å": {"Cu–Cl": 2.24, "Hg–Cl": 2.43, "Rb–Cl": 3.18}, "neighbours": {"Rb": "11 Cl at 3.18 to 3.70 Å and 1 Cu at 3.46 Å", "Cu": "4 Cl (2 at 2.24, 1 at 2.33 and 1 at 2.36 Å) and 1 Hg at 2.51 Å [CuCl₄, with angles of 97, 103, 110 and 128°]", "Hg": "6 Cl (1 at 2.43, 2 at 2.81 and 3 at 3.03 Å) and 1 Cu at 2.51 Å [distorted HgCl₆ trigonal prism; 1 more Cl at 3.57 Å]", "Cl1": "1 Cu at 2.36 Å, 1 Hg at 2.43 Å (Cu–Cl–Hg 99°) and 1 Rb at 3.18 Å", "Cl2": "1 Cu at 2.33 Å, 1 Hg at 3.03 Å and 4 Rb (1 at 3.34, 1 at 3.45 and 2 at 3.67 Å)", "Cl3": "1 Cu at 2.24 Å, 2 Hg at 2.81 and 3.03 Å and 3 Rb (1 at 3.58, 1 at 3.61 and 1 at 3.70 Å)"}, "lowest_mixture_of_other_formulas": [{"formula": "RbCuCl3", "space_group": "I4/mcm", "share_of_atoms": 0.714, "formation_energy_eV_per_atom": -1.451, "structure_is_from": "the Materials Project"}, {"formula": "HgCl", "space_group": "I4/mmm", "share_of_atoms": 0.286, "formation_energy_eV_per_atom": -0.738, "structure_is_from": "the Materials Project"}], "energy_above_that_mixture_meV_per_atom": 40}, "notes_on_the_results": {"notes": ["Through its 4 Cl, Cu shares edges with 2 Hg, and corners with 2 Hg. Through its 6 Cl, Hg shares edges with 2 Cu and 2 Hg, and corners with 2 Cu. That count leaves out Rb.", "No lower state came from starting with parallel or opposed spins.", "The band gap is indirect, from the zone-boundary point k = (0, 0, 0.5) to Γ. The least direct gap lies at Γ. Here k is in the reciprocal axes of the conventional cell."], "on_the_method": {"known_error": "On compounds with a large volume per atom in our tests, it missed measured formation enthalpies by 0.06 eV per atom and volumes by 1.7% on average. Its competing phases and elements may have used any of our builds. Put on one zero, their energies agreed within 0.13 meV per atom in nine of ten, but about one magnetic run in fifty ended in another state."}}, "run_times": {"relaxation_and_ground_state": ["The learned potential PET-MAD, first guess at the structure, which DFT may not use (14 atoms): 16 s on 4 vCPUs (Intel Xeon).", "r²SCAN+rVV10 single point, 4 runs (14 atoms, 24 k-points): from 10 s (light settings) to 23 s (spin-polarised) on 4 vCPUs (Intel Xeon), summing to 66 s.", "r²SCAN+rVV10 single point (14 atoms, 126 k-points): 12 s on 16 vCPUs (Intel Xeon).", "r²SCAN+rVV10 relaxation (14 atoms, 24 k-points, 8 steps): 14 s on 16 vCPUs (Intel Xeon).", "r²SCAN+rVV10 single point with band energies (14 atoms, 30 k-points, bands at 75 k-points): 23 s on 16 vCPUs (Intel Xeon).", "r²SCAN+rVV10 single point with band energies (14 atoms, 30 k-points, bands at 10 k-points): 15 s on 4 vCPUs (Intel Xeon).", "r²SCAN+rVV10+SOC single point with band energies (14 atoms, 24 k-points, bands at 14 k-points): 15 s on 16 vCPUs (Intel Xeon).", "Together these used 24 vCPU-minutes."]}}